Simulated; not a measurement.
{"formula": "CaAl2Si3O10·2H2O", "space_group": "Cc", "property": "electric field gradients and quadrupole couplings", "method": {"name": "r²SCAN", "program": "dft", "known_error": "In our tests on 74 crystals, 83 quadrupole couplings of various elements lay typically 10% from the measured ones, and within 25% four times in five, though small ones can be far off."}, "notes": ["The gradients are for atoms at rest. Vzz is the tensor's principal value of largest size. A coupling is the size of eQVzz/h, for the isotope's tabulated quadrupole moment Q (Stone, IAEA, INDC(NDS)-0833, 2021). A site's number counts its element's sites in the structure's order.", "Our tests had no ²H. Where water or a CH₃, NH₃ or NH₄ group turns, a measured coupling is an average, and can be far smaller.", "The remaining notes are on the crystal's structure and ground state.", "The gap in r²SCAN is typically 20 to 30% too narrow, by our tests."], "caution": "Some of these results are doubtful; see the notes after them.", "values": {"sites": {"Ca": {"Vzz_1e21_V_per_m2": 2.56, "asymmetry": 0.12, "isotope": "43Ca", "quadrupole_coupling_size_MHz": 2.53, "highest_NQR_line_MHz": 0.541}, "Al1": {"Vzz_1e21_V_per_m2": 1.09, "asymmetry": 0.78, "Vzz_axis": "at 73° to its shortest bond (to O)", "isotope": "27Al", "quadrupole_coupling_size_MHz": 3.85, "highest_NQR_line_MHz": 1.06}, "Al2": {"Vzz_1e21_V_per_m2": 1.47, "asymmetry": 0.18, "Vzz_axis": "at 79° to its shortest bond (to O)", "isotope": "27Al", "quadrupole_coupling_size_MHz": 5.21, "highest_NQR_line_MHz": 1.55}, "H1": {"Vzz_1e21_V_per_m2": 3.2, "asymmetry": 0.18, "isotope": "2H", "quadrupole_coupling_size_MHz": 0.221, "highest_NQR_line_MHz": 0.176}, "H2": {"Vzz_1e21_V_per_m2": 3.71, "asymmetry": 0.14, "isotope": "2H", "quadrupole_coupling_size_MHz": 0.256, "highest_NQR_line_MHz": 0.201}, "H3": {"Vzz_1e21_V_per_m2": 3.26, "asymmetry": 0.17, "isotope": "2H", "quadrupole_coupling_size_MHz": 0.225, "highest_NQR_line_MHz": 0.179}, "H4": {"Vzz_1e21_V_per_m2": 3.97, "asymmetry": 0.11, "isotope": "2H", "quadrupole_coupling_size_MHz": 0.274, "highest_NQR_line_MHz": 0.213}, "Si1": {"Vzz_1e21_V_per_m2": -1.16, "asymmetry": 0.75}, "Si2": {"Vzz_1e21_V_per_m2": 0.91, "asymmetry": 0.19}, "Si3": {"Vzz_1e21_V_per_m2": 1.51, "asymmetry": 0.25}, "O1": {"Vzz_1e21_V_per_m2": 8.68, "asymmetry": 0.21, "isotope": "17O", "quadrupole_coupling_size_MHz": 5.37, "highest_NQR_line_MHz": 1.6}, "O2": {"Vzz_1e21_V_per_m2": -13.9, "asymmetry": 0.78, "isotope": "17O", "quadrupole_coupling_size_MHz": 8.61, "highest_NQR_line_MHz": 2.36}, "O3": {"Vzz_1e21_V_per_m2": 5.91, "asymmetry": 0.6, "isotope": "17O", "quadrupole_coupling_size_MHz": 3.66, "highest_NQR_line_MHz": 1.03}, "O4": {"Vzz_1e21_V_per_m2": 5.7, "asymmetry": 0.71, "isotope": "17O", "quadrupole_coupling_size_MHz": 3.53, "highest_NQR_line_MHz": 0.979}, "O5": {"Vzz_1e21_V_per_m2": 5.39, "asymmetry": 0.86, "isotope": "17O", "quadrupole_coupling_size_MHz": 3.33, "highest_NQR_line_MHz": 0.902}, "O6": {"Vzz_1e21_V_per_m2": -14.2, "asymmetry": 0.78, "isotope": "17O", "quadrupole_coupling_size_MHz": 8.81, "highest_NQR_line_MHz": 2.42}, "O7": {"Vzz_1e21_V_per_m2": 5.52, "asymmetry": 0.56, "isotope": "17O", "quadrupole_coupling_size_MHz": 3.42, "highest_NQR_line_MHz": 0.973}, "O8": {"Vzz_1e21_V_per_m2": 6.57, "asymmetry": 0.51, "isotope": "17O", "quadrupole_coupling_size_MHz": 4.07, "highest_NQR_line_MHz": 1.17}, "O9": {"Vzz_1e21_V_per_m2": 5.61, "asymmetry": 0.63, "isotope": "17O", "quadrupole_coupling_size_MHz": 3.47, "highest_NQR_line_MHz": 0.975}, "O10": {"Vzz_1e21_V_per_m2": 5.44, "asymmetry": 0.42, "isotope": "17O", "quadrupole_coupling_size_MHz": 3.37, "highest_NQR_line_MHz": 0.979}, "O11": {"Vzz_1e21_V_per_m2": 5.77, "asymmetry": 0.64, "isotope": "17O", "quadrupole_coupling_size_MHz": 3.57, "highest_NQR_line_MHz": 1.0}, "O12": {"Vzz_1e21_V_per_m2": 8.71, "asymmetry": 0.22, "isotope": "17O", "quadrupole_coupling_size_MHz": 5.39, "highest_NQR_line_MHz": 1.6}}}, "structure": {"cell": {"a": 6.521, "b": 18.126, "c": 9.957, "beta": 109.11}, "sites": [["Ca", "4a", -0.0035, 0.1448, -0.0006], ["Al", "4a", 0.0667, 0.3398, 0.13], ["Al", "4a", 0.3847, 0.0834, 0.2643], ["H", "4a", 0.0082, 0.1358, 0.7163], ["H", "4a", 0.1192, 0.4559, 0.4871], ["H", "4a", 0.1972, 0.4135, 0.6331], ["H", "4a", 0.2447, 0.1092, 0.7923], ["Si", "4a", 0.1942, 0.2217, 0.367], ["Si", "4a", 0.267, 0.0294, 0.5211], ["Si", "4a", 0.3539, 0.3736, 0.9303], ["O", "4a", 0.0165, 0.0562, 0.4518], ["O", "4a", 0.1213, 0.1319, 0.81], ["O", "4a", 0.1497, 0.389, 0.789], ["O", "4a", 0.1813, 0.3038, 0.3013], ["O", "4a", 0.215, 0.161, 0.2516], ["O", "4a", 0.2307, 0.4228, 0.5452], ["O", "4a", 0.2639, 0.0512, 0.091], ["O", "4a", 0.2805, 0.3633, 0.0689], ["O", "4a", 0.3787, 0.023, 0.3983], ["O", "4a", 0.4013, 0.087, 0.6416], ["O", "4a", 0.4098, 0.2265, 0.5087], ["O", "4a", 0.4818, 0.2991, 0.91]], "relaxed_in": "r²SCAN", "starting_structure": "a calculated one from the Materials Project"}, "ground_state": {"method": "r²SCAN", "program": "dft", "energy_above_hull_meV_per_atom": 21, "magnetic_order": "none"}, "notes_on_the_results": {"notes": ["By Löwdin's projections, Al1's p orbital along the axis of Vzz holds 0.37 electrons, and the two across it 0.38 each on average; Al2's p orbital along the axis of Vzz holds 0.36 electrons, and the two across it 0.39 each on average. These counts move charge from anions to cations, so they compare only between sites with like neighbours, and to about 0.03 electron. In our tests an imbalance of under 0.2 electron followed the gradient poorly.", "Where the asymmetry is near 1, Vzz's sign and axis say little."]}, "run_times": {"this_property": ["r²SCAN single point with electric field gradients (44 atoms, 80 k-points): 28 s on 16 vCPUs (AMD EPYC).", "r²SCAN single point (44 atoms, 80 k-points): 30 s on 16 vCPUs (AMD EPYC).", "Together these used 15 vCPU-minutes."]}}